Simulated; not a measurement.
{"formula": "Pu2F5", "space_group": "C2/c", "property": "electric field gradients and quadrupole couplings", "method": {"name": "r²SCAN+U (U = 1 eV on Pu)", "program": "dft", "known_error": "In our tests on 74 crystals, none a known magnet or with a U, 83 quadrupole couplings lay typically 10% from the measured ones, but small ones can be far off, and in four salts with nearly degenerate d orbitals Fe's Mössbauer splittings were mostly 1.6 to 3 times too large."}, "notes": ["The gradients are for atoms at rest. Vzz is the tensor's principal value of largest size. A site's number counts its element's sites in the structure's order.", "Spin–orbit coupling is left out, which can move the gradients at and beside Pu. In our tests it moved some heavy elements' by next to nothing, and Bi's in Bi₂Se₃ by over half.", "The gradients are those of the magnetic state, whose order, uneven filling of the orbitals or slight distortion can give a site a gradient or an asymmetry that the structure's symmetry forbids. Where it makes a site's atoms differ, the largest is given.", "The remaining notes are on the crystal's structure and ground state.", "r²SCAN+U can choose the wrong magnetic order, or give one to a crystal that really has none."], "caution": "The crystal's structure or ground state is in some doubt; see the notes after the results.", "values": {"sites": {"Pu": {"Vzz_1e21_V_per_m2": null}, "F1": {"Vzz_1e21_V_per_m2": 2.24, "asymmetry": 0.74, "Vzz_axis": "at 14° to its shortest bond (to Pu)"}, "F2": {"Vzz_1e21_V_per_m2": -1.23, "asymmetry": 0.72, "Vzz_axis": "at 90° to its shortest bond (to Pu)"}, "F3": {"Vzz_1e21_V_per_m2": -3.38, "asymmetry": 0.41, "Vzz_axis": "at 89° to its shortest bond (to Pu)"}}}, "structure": {"cell": {"a": 13.077, "b": 4.618, "c": 6.938, "beta": 99.84}, "sites": [["Pu", "8f", 0.1117, 0.1921, 0.0858], ["F", "4e", 0, 0.8447, 0.25], ["F", "8f", 0.0844, 0.322, 0.4275], ["F", "8f", 0.2151, 0.1146, 0.8308]], "relaxed_in": "r²SCAN+U (U = 1 eV on Pu)", "starting_structure": "a calculated one from the Alexandria database"}, "ground_state": {"method": "r²SCAN+U", "program": "dft", "energy_above_hull_meV_per_atom": 46, "magnetic_order": "antiferromagnetic", "kind_of_order_is_decided_in_this_method": false}, "notes_on_the_results": {"notes": ["In 10²¹ V/m², Vzz comes out as +22.1 (asymmetry 0.43) at Pu. That isn't given as a value, since the f shell may be partly filled, and this calculation can't be relied on for which of its orbitals are filled.", "By Löwdin's projections, F1's p orbital along the axis of Vzz holds 1.83 electrons, and the two across it 1.87 each on average; F2's p orbital along the axis of Vzz holds 1.87 electrons, and the two across it 1.85 each on average; F3's p orbital along the axis of Vzz holds 1.89 electrons, and the two across it 1.84 each on average. These counts move charge from anions to cations, so they compare only between sites with like neighbours, and to about 0.03 electron. In our tests an imbalance of under 0.2 electron followed the gradient poorly.", "The remaining notes are on the crystal's structure and ground state.", "Another structure of this formula, one from Alexandria in space group Ibam, lies 30 meV per atom below the crystal.", "The lowest calculated mixture of competing phases rests on the fitted energy of Pu, with which that metal's compounds can be off by 1 eV for each of its atoms. Alloys and other metal-rich compounds of Pu are left out in r²SCAN+U, and one of them might lower the mixture.", "The ground state's moments on plutonium are the spins alone, without the orbital moments that spin–orbit coupling brings. The real moments on plutonium, and their order, may be quite different, or they may vanish.", "The magnetic order is undecided, since the lowest states are too close to rank with confidence.", "The electrons with a U may settle in several states, and this is the lowest that a search found in this cell.", "The ground state's band edges weren't searched for again with spin–orbit coupling, so its gap with that may be too wide."]}, "run_times": {"this_property": ["r²SCAN+U single point with electric field gradients (28 atoms, 96 k-points, spin-polarised): 1.9 min on 16 vCPUs (Intel Xeon).", "r²SCAN+U single point (28 atoms, 96 k-points, spin-polarised): 72 s on 16 vCPUs (AMD EPYC).", "Together these used 49 vCPU-minutes."]}}